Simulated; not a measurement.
{"formula": "C11H10Cl2CuIN2S2", "space_group": "P-1", "property": "surface energy and band edges", "of": {"face": "(0 1 0)", "termination": "H, with S at 0.33 Å, C at 1.04 Å and CHS at 1.46 Å beneath it as cut"}, "method": {"name": "r²SCAN+rVV10 on a slab, with HSE06 for the band edges that are marked so", "program": "dft", "known_error": "In our tests on ten faces, ionisation energies were on average 0.4 eV off in HSE06 and 0.8 in r²SCAN, and up to 1.1 and 1.7 too low (MgO), and seven faces' affinities 0.3 and 0.4 eV off on average, and up to 0.9 and 1.2; the surface energy is untested."}, "notes": ["Layers, chains or molecules can stay where the learned potential left them, with forces under the limit, so the outer atoms' moves are unsure.", "The cut isn't flat, but goes round some atoms.", "The cut breaks no bond between nearest neighbours.", "The slab is bare and stoichiometric. A learned potential (PET-OMat) chose its cut and starting positions, from which r²SCAN+rVV10 relaxed it, with its middle held. A reconstruction may have been missed.", "The values leave out spin–orbit coupling.", "The remaining notes are on the crystal's structure and ground state.", "r²SCAN binds monovalent Cu in halides too weakly against divalent Cu and the metal, by 0.3 to 0.5 eV for each Cu atom in our tests against measurement. So it makes the real CuCl, CuBr and CuI unstable, and halides with less Cu too stable.", "r²SCAN+rVV10 puts Cu's and Ag's filled d levels too high, so such a compound's gap is typically 0.6 to 1.1 eV too narrow, and can close."], "caution": "The crystal's structure or ground state is in some doubt; see the notes after the results.", "structure": {"cell": {"a": 8.244, "b": 10.109, "c": 10.441, "alpha": 112.62, "beta": 99.93, "gamma": 89.93}, "sites": [["N", "2i", 0.1934, 0.2211, 0.4446], ["N", "2i", 0.2495, 0.1976, 0.7404], ["H", "2i", 0.0419, 0.9686, 0.8096], ["H", "2i", 0.0539, 0.2823, 0.8367], ["H", "2i", 0.0705, 0.3953, 0.5522], ["H", "2i", 0.1423, 0.8089, 0.7236], ["H", "2i", 0.2033, 0.5656, 0.475], ["H", "2i", 0.2242, 0.4072, 0.075], ["H", "2i", 0.331, 0.0627, 0.3316], ["H", "2i", 0.3488, 0.7564, 0.1067], ["H", "2i", 0.4747, 0.2163, 0.2447], ["H", "2i", 0.4623, 0.126, 0.6642], ["Cu", "2i", 0.1101, 0.1064, 0.5448], ["C", "2i", 0.1202, 0.8868, 0.8238], ["C", "2i", 0.1598, 0.3599, 0.4827], ["C", "2i", 0.1869, 0.2761, 0.8543], ["C", "2i", 0.2336, 0.4543, 0.4399], ["C", "2i", 0.2822, 0.3453, 0.9871], ["C", "2i", 0.3056, 0.1749, 0.3609], ["C", "2i", 0.3498, 0.4044, 0.3524], ["C", "2i", 0.386, 0.2614, 0.3125], ["C", "2i", 0.4139, 0.1889, 0.758], ["C", "2i", 0.4521, 0.3345, 0.0048], ["C", "2i", 0.4805, 0.745, 0.1134], ["S", "2i", 0.4112, 0.5848, 0.8312], ["S", "2i", 0.4403, 0.5308, 0.3016], ["I", "2i", 0.1986, 0.8442, 0.4374], ["Cl", "2i", 0.0189, 0.7961, 0.9073], ["Cl", "2i", 0.3124, 0.9722, 0.9286]], "relaxed_in": "r²SCAN+rVV10", "starting_structure": "a measured one from the Crystallography Open Database", "slab": {"atoms": 174, "thickness_A": 27.9, "surface_cell": {"a": 8.24, "b": 10.44, "gamma": 80.1}}}, "values": {"surface_energy_J_per_m2": 0.1, "ionisation_energy_eV": 3.92, "electron_affinity_eV": 2.25, "ionisation_energy_hse06_eV": 4.74, "electron_affinity_hse06_eV": 1.88, "gap_at_face_eV": 1.67, "tensile_surface_stress_averaged_over_directions_N_per_m": 0.1, "outer_atoms_move_out_from_slab_middle_A": {"H": -0.09}}, "ground_state": {"method": "r²SCAN+rVV10", "program": "dft", "energy_above_hull_meV_per_atom": 289, "magnetic_order": "none"}, "notes_on_the_results": {"notes": ["Another cut of this face gives 0.2 J/m².", "The remaining notes are on the crystal's structure and ground state.", "The crystal's relaxation moved far from the starting structure.", "Its volume ends 6% smaller than in the measured structure from which it began. The calculation leaves out thermal and zero-point expansion."]}, "run_times": {"this_property": ["The learned potential PET-OMat, first guess at the structure, which DFT may not use (58 atoms): 30 s on 4 vCPUs (AMD EPYC).", "The learned potential PET-OMat, screening and relaxations of candidate slabs, 4 runs: from 6.5 min (at most 128 atoms, 1 face) to 14 min (at most 128 atoms, 11 faces) on 16 vCPUs, summing to 43 min.", "r²SCAN+rVV10 relaxation in a fixed cell, 10 runs (4 k-points, cell with vacuum): from 65 s (116 atoms, 10 steps) to 4.2 min (174 atoms, 16 steps) on 16 vCPUs (AMD EPYC), summing to 22 min.", "r²SCAN+rVV10 single point, 18 runs: from 13 s (58 atoms, 12 k-points) to 49 s (174 atoms, 6 k-points, cell with vacuum) on 16 vCPUs (AMD EPYC), summing to 9.4 min.", "r²SCAN+rVV10 single point with band energies, 7 runs: from 12 s (58 atoms, 12 k-points, bands at 1 k-point) to 2.2 min (174 atoms, 6 k-points, bands at 17 k-points, cell with vacuum) on 16 vCPUs (AMD EPYC), summing to 10 min.", "HSE06 single point with band energies (58 atoms, 12 k-points, bands at 4 k-points): 38 s on 32 vCPUs (AMD EPYC).", "HSE06 single point, 5 runs (116 atoms, cell with vacuum): from 90 s (2 k-points) to 3.0 min (4 k-points) on 16 vCPUs (AMD EPYC), summing to 11 min.", "Together these used 26 vCPU-hours.", "These runs were for 5 cuts of its faces together."]}}